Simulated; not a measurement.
{"fragment": "P(CH3)2", "formula": "PC2H6", "face": "Cu(111)", "about": "Part of a network of reactions for the thermal atomic layer deposition of Cu on itself. The slab was cut from the crystal at rev-vdW-DF2's lattice (a = 3.608 Å), and is 6.2 Å thick, with its lowest 50% of atoms held. In rev-vdW-DF2's tests of this slab with Cl, CO and an adatom, a finer k-mesh than the energies' moved an energy of adsorption by up to 0.02 eV (1.4%), a wider cell (where the site was the same) by 0.03 eV (2.2%), and more held layers by 0.04 eV (3.0%), where the percentages are of those energies' mean size.", "method": "Plane-wave PAW DFT. rev-vdW-DF2 made the structures and vibrations, from starts that learned potentials proposed, and r²SCAN+rVV10, optB88-vdW and RPBE are single points on those structures. optB88-vdW is close kin to rev-vdW-DF2, so their agreement shows little, and RPBE has no dispersion, so it binds large fragments too weakly. A star marks what is adsorbed. Each fragment is alone in its cell on a clean face, where a film that grows is crowded and rough. Energies are electronic, with no zero-point energy unless they say so. The slab is Cu64, with its lowest 32 atoms held, in a cell of 0.90 nm² by 25 Å, with a dipole correction. Its k-mesh is 2×2 shifted for structures and 4×4 shifted for energies, which are extrapolated from a Gaussian smearing of 0.2 eV. Each energy had a search for lower electronic states. rev-vdW-DF2's also tested for a magnet, and the other methods have spin only where it found one. Free molecules and solids were relaxed in rev-vdW-DF2 too, in cells and meshes of their own, and each method has one cutoff for them and the slab. Atoms count as bonded within 1.22 times the sum of their covalent radii plus 0.1 Å, and hollows of different stacking aren't told apart. Wavenumbers are with the slab held still, so by the reduced mass the stretch of a bond to one of its atoms is too low, by up to about half where that atom is much the lighter.", "search": "The learned potential PET-MAD relaxed 112 starts, which were made by docking it at random sites. It then tried 64 changes to the lowest. Another learned potential relaxed 144 more starts. DFT relaxed 3 of the proposed structures.", "known_errors": ["Against 9 binding energies of H, O and small molecules on Ru, Rh and Ir, derived from measurements, the mean absolute error was 0.33 eV (29% of the mean size) in rev-vdW-DF2, 0.49 (43%) in r²SCAN+rVV10, 0.33 (29%) in optB88-vdW and 0.29 (25%) in RPBE. In rev-vdW-DF2, all of them were too strong. RPBE's error is mostly that of NH₃ and two alkanes, which it binds too weakly or not at all. In rev-vdW-DF2, 7 differences between them of over 0.2 eV (0.61 on average) were 25% off, and 100% had the right sign. So rev-vdW-DF2 missed our pass mark (0.2 eV and 25%, with differences under 50% off and 85% right in sign). Trends between faces are barely tested. No measured case had a halogen, a precursor or a large ligand, or was on Mo or a compound.", "A random 75 early fragments were searched again, about three times as hard and from another seed. In rev-vdW-DF2 that found a state over 0.1 eV lower (3% of a mean formation energy) in 6 of them, by at most 0.8 eV. The larger ones among them had had about 50 to 65 starts on PET-MAD, where later ones have 112."], "formation_energy_eV": {"reaction": "2 CH4(g) + PH3(g) → P(CH3)2* + 2.5 H2(g)", "rev-vdW-DF2": -0.09, "r²SCAN+rVV10": -0.29, "optB88-vdW": -0.08, "RPBE": 0.93, "range": "1.22 eV, 351% of their mean size (0.21 eV without RPBE)", "signs": "differ, but only by RPBE's"}, "in_rev-vdW-DF2": {"bonded": "P to 2 Cu", "bonds_to_the_slab_Å": {"P5–Cu(s)": [2.24, 2.24]}, "own_bonds_Å": {"C1–H2": 1.1, "C1–H3": 1.1, "C1–H4": 1.1, "C1–P5": 1.85, "P5–C6": 1.85, "C6–H7": 1.1, "C6–H8": 1.1, "C6–H9": 1.1}, "bader_charge_e": -0.02, "bader_charges_e": {"C1": -0.48, "H2": 0.03, "H3": 0.03, "H4": 0.03, "P5": 0.78, "C6": -0.48, "H7": 0.03, "H8": 0.03, "H9": 0.03}, "work_function_eV": {"clean": 5.02, "with_it": 4.17}, "d_band_centre_of_the_bonded_atoms_when_clean_eV": -2.44, "largest_move_of_a_slab_atom_Å": 0.13, "wavenumbers_cm-1": "54 80 84 148 168 178 198 232 298 659 684 808 821 836 936 1254 1271 1383 1393 1399 1403 2920 2923 3006 3008 3009 3010", "structure_Å": "C1 0.00 0.00 3.08; H2 0.83 -0.48 2.55; H3 0.40 0.81 3.72; H4 -0.50 -0.75 3.72; P5 -1.22 0.70 1.88; C6 -2.45 1.41 3.08; H7 -2.85 0.60 3.71; H8 -1.95 2.16 3.71; H9 -3.28 1.89 2.54; Cu(s) -1.88 -0.48 0.10; Cu(s) -0.52 1.86 0.10"}, "run_times": ["a search for a fragment's poses with the learned potential PET-MAD (73 atoms): 469 s on 16 vCPUs (Intel Xeon).", "relaxations with a learned potential, and not DFT (73 atoms): 34 s on one shared H100.", "rev-vdW-DF2 relaxation of a slab, 4 runs (64 to 73 atoms): 33 to 450 s each on 16 vCPUs (AMD EPYC, Intel Xeon).", "rev-vdW-DF2 single point on a slab, with a search for lower electronic states, 3 runs (64 to 73 atoms): 22 to 346 s each on 16 vCPUs (AMD EPYC).", "r²SCAN+rVV10 single point on a slab, with a search for lower electronic states, 2 runs (64 to 73 atoms): 210 to 467 s each on 16 vCPUs (AMD EPYC, Intel Xeon).", "optB88-vdW single point on a slab, with a search for lower electronic states, 2 runs (64 to 73 atoms): 73 to 76 s each on 16 vCPUs (AMD EPYC, Intel Xeon).", "RPBE single point on a slab, with a search for lower electronic states, 2 runs (64 to 73 atoms): 50 to 127 s each on 16 vCPUs (AMD EPYC, Intel Xeon).", "rev-vdW-DF2 force constants of an adsorbate by finite differences in the DFT code, 2 runs (73 atoms): 1,244 to 1,297 s each on 16 vCPUs (Intel Xeon)."]}